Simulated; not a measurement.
{"formula": "K3AsO3S", "space_group": "R3c", "property": "spin–orbit splittings at the band edges", "method": {"name": "r²SCAN with spin–orbit coupling", "program": "dft", "known_error": "In our tests on 11 semiconductors with no atom heavier than tellurium, r²SCAN's split-off energies were typically 5% under the measured ones (in Carrier and Wei, arXiv:cond-mat/0403409), while its gaps are usually too narrow, and its spin splittings have had only one test against measurement (Sakano et al., arXiv:1205.3005)."}, "notes": ["The bands, and so the gap, were made self-consistent with spin–orbit coupling, with no atom moved.", "The remaining notes are on the crystal's structure and ground state.", "The gap in r²SCAN is typically 20 to 30% too narrow, by our tests."], "values": {"r²SCAN_gap_without_the_coupling_eV": 3.94, "r²SCAN_gap_with_the_coupling_eV": 3.92, "valence_top_at": "Γ", "conduction_bottom_at": "Γ", "valence_spin_splitting_meV": 0, "valence_spin_splitting_coefficient_α_eV_Å": "under 0.05", "conduction_spin_splitting_meV": 0, "conduction_spin_splitting_coefficient_α_eV_Å": "under 0.05"}, "structure": {"cell": {"a": 9.488, "c": 13.229}, "sites": [["K", "18b", 0.0039, 0.313, 0], ["As", "6a", 0, 0, 0.2838], ["O", "18b", 0.0095, 0.1736, 0.8248], ["S", "6a", 0, 0, 0.1172]], "relaxed_in": "r²SCAN", "starting_structure": "a calculated one, made by putting other elements into a structure from the Materials Project or the Crystallography Open Database and relaxing it with the learned potential PET-OMat"}, "ground_state": {"method": "r²SCAN", "program": "dft", "energy_above_hull_meV_per_atom": 0, "magnetic_order": "none"}, "notes_on_the_results": {"notes": ["Without the coupling, neither edge is a threefold level that lies clear of the other bands, so no split-off energy is given.", "Spins at the valence edge: the band's two branches lie within 1 meV of each other. Near Γ they have no splitting that is linear in k, or one with a coefficient under 0.05 eV Å.", "Spins at the conduction edge: the band's two branches lie within 1 meV of each other. Near Γ they have no splitting that is linear in k, or one with a coefficient under 0.05 eV Å. The fit gives about 0.006, which is too small to be resolved here."]}, "run_times": {"this_property": ["r²SCAN+SOC single point with band energies (16 atoms, 32 k-points, with a search for the band edges over many further k-points): 61 s on 16 vCPUs (Intel Xeon)."]}}